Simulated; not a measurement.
{"formula": "Pu(SO4)(TeO3)", "space_group": "P2_1/c", "property": "magnetic ground state among collinear orders", "method": {"name": "r²SCAN+rVV10", "program": "dft", "known_error": "On compounds of Ce, Yb and the actinides in our tests, it told rightly whether a magnet has a net moment or is an antiferromagnet in 29 of 41, and gave moments to 30 of 43 that have no magnetic order."}, "notes": ["The moments are spins alone, and a site's is that within a sphere whose radius is about 0.4 of its atom's shortest bond.", "The values with spin–orbit coupling rest on a further run, with no atom moved and the spins started along c. All the others leave it out. A small change in an actinide's spin doesn't show that the coupling matters little.", "A partly filled 5f shell has several states in r²SCAN, and a calculation can end in one that is up to 0.1 eV per atom above the lowest, with another gap and another ranking of the magnetic orders.", "The moments on plutonium are the spins alone, without the orbital moment, which opposes the spin and is usually as large or larger. The real moments on plutonium, and their order, may be quite different, or they may vanish.", "r²SCAN puts the filled 5f levels of plutonium too high and the empty ones too low, so the real gap may be much wider than r²SCAN's, as it was by 1.5 to 2 eV in our tests of three dioxides."], "caution": "Some of these results are doubtful; see the notes after them.", "structure": {"cell": {"a": 7.384, "b": 13.495, "c": 5.531, "beta": 109.37}, "sites": [["Pu", "4e", 0.0821, 0.1323, 0.4119], ["Te", "4e", 0.2459, 0.6269, 0.7749], ["S", "4e", 0.3785, 0.137, 0.0992], ["O", "4e", 0.0748, 0.7221, 0.8323], ["O", "4e", 0.0835, 0.5844, 0.4568], ["O", "4e", 0.1375, 0.5419, 0.9634], ["O", "4e", 0.249, 0.2182, 0.1348], ["O", "4e", 0.3059, 0.0965, 0.8385], ["O", "4e", 0.3624, 0.0621, 0.2904], ["O", "4e", 0.4255, 0.6731, 0.3374]], "relaxed_in": "r²SCAN+rVV10", "starting_structure": "a measured one from the Crystallography Open Database"}, "values": {"magnetic_order": "ferromagnetic", "kind_of_order_is_decided_in_this_method": false, "net_moment_μB_per_formula_unit": 4.0, "magnetisation_T": 0.36, "site_moments_μB": {"Pu": 3.45}, "with_spin_orbit": {"sizes_of_spin_moments_μB": {"Pu": 3.29}, "net_spin_moment_μB_per_formula_unit": 3.85}, "without_it_on_the_same_k_points": {"sizes_of_spin_moments_μB": {"Pu": 3.45}, "net_spin_moment_μB_per_formula_unit": 4.0}}, "ground_state": {"method": "r²SCAN+rVV10", "program": "dft", "energy_above_hull_meV_per_atom": 0}, "notes_on_the_results": {"notes": ["The lowest orders that were compared lie within 1 meV per magnetic atom of each other, so in this method the crystal would order only below about 10 K, if at all, unless other pairs of spins couple more strongly.", "The magnetic order is undecided, since the lowest states are too close to rank with confidence. One of them has opposed spins and no net moment, and the values are for another.", "No state is clearly lower than this one, of those found from 14 collinear starts. With the full k-points, and relaxed only where that promised a gain, the best other state, in which the share of Pu–Pu pairs that are opposed is all at 3.99 Å, none at 4.21 Å and all at 6.91 Å, lies 0.1 meV per Pu lower. That is so slight that parallel spins are shown by convention. The gap depends on the order: in r²SCAN+rVV10 and on the same k-points, another state, with opposed spins and no net moment, has a gap that is 0.08 eV wider."]}}